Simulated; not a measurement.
{"formula": "Ba3Co(CN)3", "space_group": "P6_3/m", "property": "infrared spectrum", "method": {"name": "r²SCAN, from the harmonic vibrations at Γ and the Born charges", "program": "dft", "known_error": "In our tests of r²SCAN on 200 measured infrared and Raman lines of 41 crystals, half of the frequencies were within 1.6% and nine in ten within 7%, soft ones worst, but no intensity was compared with a measurement."}, "notes": ["By symmetry, the optical modes are 6Ag + 3E1g + 7E2g, seen in Raman spectra alone; 3Au + 6E1u, seen in infrared spectra alone; and 4Bg + 6Bu + 3E2u, seen in neither.", "Only a few kinds of bond are examined in naming a mode's motion, so it may also stretch others.", "The lines are at their harmonic, transverse frequencies. Stability away from Γ wasn't calculated. Intensities are areas, averaged over directions and for a mole of the formula as it's written. A relative one has the largest as 100, and is null where symmetry forbids the line. Brackets give the direction of the field that is absorbed. Only the main shares of the kinetic energy are given."], "values": {"infrared_active_lines": 9, "strongest_line_cm-1": 1686, "its_intensity_km_per_mol": 8852, "total_intensity_km_per_mol": 11961, "highest_polar_longitudinal_frequency_cm-1": 1735, "lines": [{"frequency_cm-1": 61, "symmetry": "E2g", "relative_intensity": null, "raman_active": true, "kinetic_energy": "Ba 93%"}, {"frequency_cm-1": 61, "symmetry": "Bu", "relative_intensity": null, "raman_active": false, "kinetic_energy": "Ba 98%"}, {"frequency_cm-1": 64, "symmetry": "E1g", "relative_intensity": null, "raman_active": true, "kinetic_energy": "Ba 87%"}, {"frequency_cm-1": 73, "symmetry": "E2u", "relative_intensity": null, "raman_active": false, "kinetic_energy": "Ba 90%"}, {"frequency_cm-1": 74, "symmetry": "E2g", "relative_intensity": null, "raman_active": true, "kinetic_energy": "Ba 66%, Co 17%"}, {"frequency_cm-1": 79, "symmetry": "Ag", "relative_intensity": null, "raman_active": true, "kinetic_energy": "Ba 94%"}, {"frequency_cm-1": 81, "symmetry": "E1u (⊥ c)", "relative_intensity": 0, "raman_active": false, "kinetic_energy": "Ba 94%"}, {"frequency_cm-1": 86, "symmetry": "Bg", "relative_intensity": null, "raman_active": false, "kinetic_energy": "Ba 67%, Co 24%"}, {"frequency_cm-1": 91, "symmetry": "Ag", "relative_intensity": null, "raman_active": true, "kinetic_energy": "Ba 97%"}, {"frequency_cm-1": 113, "symmetry": "Bu", "relative_intensity": null, "raman_active": false, "kinetic_energy": "Ba 98%"}, {"frequency_cm-1": 126, "symmetry": "Au (∥ c)", "relative_intensity": 3, "raman_active": false, "kinetic_energy": "Co 79%"}, {"frequency_cm-1": 128, "symmetry": "Bg", "relative_intensity": null, "raman_active": false, "kinetic_energy": "Co 67%, Ba 28%"}, {"frequency_cm-1": 130, "symmetry": "E2g", "relative_intensity": null, "raman_active": true, "kinetic_energy": "Ba 35%, N 32%, Co 25%"}, {"frequency_cm-1": 145, "symmetry": "E1u (⊥ c)", "relative_intensity": 11, "raman_active": false, "kinetic_energy": "Co 36%, Ba 27%, N 23%"}, {"frequency_cm-1": 154, "symmetry": "Bu", "relative_intensity": null, "raman_active": false, "kinetic_energy": "N 86%", "motion": "shifts CN groups"}, {"frequency_cm-1": 179, "symmetry": "Ag", "relative_intensity": null, "raman_active": true, "kinetic_energy": "N 79%", "motion": "shifts CN groups"}, {"frequency_cm-1": 179, "symmetry": "E2g", "relative_intensity": null, "raman_active": true, "kinetic_energy": "N 64%, Co 18%", "motion": "shifts CN groups"}, {"frequency_cm-1": 181, "symmetry": "E1u (⊥ c)", "relative_intensity": 7, "raman_active": false, "kinetic_energy": "N 78%", "motion": "shifts CN groups"}, {"frequency_cm-1": 219, "symmetry": "E1g", "relative_intensity": null, "raman_active": true, "kinetic_energy": "N 73%", "motion": "shifts CN groups"}, {"frequency_cm-1": 223, "symmetry": "E2u", "relative_intensity": null, "raman_active": false, "kinetic_energy": "N 76%", "motion": "shifts CN groups"}, {"frequency_cm-1": 226, "symmetry": "Au (∥ c)", "relative_intensity": 5, "raman_active": false, "kinetic_energy": "N 81%", "motion": "shifts CN groups"}, {"frequency_cm-1": 230, "symmetry": "Bg", "relative_intensity": null, "raman_active": false, "kinetic_energy": "N 86%", "motion": "shifts CN groups"}, {"frequency_cm-1": 428, "symmetry": "Bu", "relative_intensity": null, "raman_active": false, "kinetic_energy": "C 88%", "motion": "turns CN groups"}, {"frequency_cm-1": 429, "symmetry": "Ag", "relative_intensity": null, "raman_active": true, "kinetic_energy": "C 87%", "motion": "turns CN groups"}, {"frequency_cm-1": 515, "symmetry": "E2u", "relative_intensity": null, "raman_active": false, "kinetic_energy": "C 82%, N 18%", "motion": "turns CN groups"}, {"frequency_cm-1": 516, "symmetry": "E1g", "relative_intensity": null, "raman_active": true, "kinetic_energy": "C 81%, N 18%", "motion": "turns CN groups"}, {"frequency_cm-1": 532, "symmetry": "Ag", "relative_intensity": null, "raman_active": true, "kinetic_energy": "N 59%, C 41%", "motion": "shifts CN groups"}, {"frequency_cm-1": 533, "symmetry": "Bu", "relative_intensity": null, "raman_active": false, "kinetic_energy": "N 59%, C 41%", "motion": "shifts CN groups"}, {"frequency_cm-1": 580, "symmetry": "E2g", "relative_intensity": null, "raman_active": true, "kinetic_energy": "C 86%", "motion": "turns CN groups"}, {"frequency_cm-1": 582, "symmetry": "E1u (⊥ c)", "relative_intensity": 5, "raman_active": false, "kinetic_energy": "C 87%", "motion": "turns CN groups"}, {"frequency_cm-1": 603, "symmetry": "Au (∥ c)", "relative_intensity": 4, "raman_active": false, "kinetic_energy": "C 81%", "motion": "turns CN groups"}, {"frequency_cm-1": 604, "symmetry": "Bg", "relative_intensity": null, "raman_active": false, "kinetic_energy": "C 80%", "motion": "turns CN groups"}, {"frequency_cm-1": 616, "symmetry": "E1u (⊥ c)", "relative_intensity": 0, "raman_active": false, "kinetic_energy": "Co 38%, N 37%, C 25%", "motion": "shifts CN groups"}, {"frequency_cm-1": 618, "symmetry": "E2g", "relative_intensity": null, "raman_active": true, "kinetic_energy": "Co 38%, N 36%, C 25%", "motion": "shifts CN groups"}, {"frequency_cm-1": 1661, "symmetry": "E2g", "relative_intensity": null, "raman_active": true, "kinetic_energy": "C 59%, N 41%", "motion": "stretches C–N"}, {"frequency_cm-1": 1686, "symmetry": "E1u (⊥ c)", "relative_intensity": 100, "raman_active": false, "kinetic_energy": "C 59%, N 41%", "motion": "stretches C–N"}, {"frequency_cm-1": 1740, "symmetry": "Ag", "relative_intensity": null, "raman_active": true, "kinetic_energy": "C 59%, N 41%", "motion": "stretches C–N"}, {"frequency_cm-1": 1755, "symmetry": "Bu", "relative_intensity": null, "raman_active": false, "kinetic_energy": "C 59%, N 41%", "motion": "stretches C–N"}]}, "structure": {"cell": {"a": 9.069, "c": 5.775}, "sites": [["Ba", "6h", 0.3775, 0.0691, 0.25], ["Co", "2c", "1/3", "2/3", 0.25], ["C", "6h", 0.156, 0.6941, 0.25], ["N", "6h", 0.0317, 0.7155, 0.25]], "relaxed_in": "r²SCAN", "starting_structure": "a calculated one from the Materials Project"}, "ground_state": {"method": "r²SCAN", "program": "dft", "energy_above_hull_meV_per_atom": 0, "magnetic_order": "none"}, "notes_on_the_results": {"notes": ["The Born charges, as means over directions and each element's atoms, are 2.56 for Ba, −3.78 for Co, 1.56 for C and −2.86 for N. A line's dipole needn't follow from the mean Born charges, since their principal values run from 1.01 to 4.12 for Ba, from 0.41 to 3.77 for C and from −5.39 to −1.54 for N.", "The remaining notes are on the crystal's structure and ground state.", "At its size, the gap in r²SCAN is typically 20 to 40% too narrow, by our tests, and can be under half the real one."]}, "run_times": {"this_property": ["r²SCAN DFPT Γ-point phonons, permittivity and Born charges with their ground state (20 atoms, 96 k-points, further k-points of its own for the field's response): 2.1 min on 16 vCPUs (AMD EPYC)."]}}